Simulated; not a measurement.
{"material": "amorphous Y₆₂Mg₃₈ oxide", "family": "amorphous high-κ oxides", "design": {"base": "Y", "second": "Mg", "second_percent": 38, "third": null, "third_percent": 0, "fourth": null, "fourth_percent": 0, "nitrogen": 0}, "nominal_atomic_percent": {"Mg": 16.45, "O": 56.71, "Y": 26.84}, "method": "One cell of this glass, which learned potentials quenched from the melt and DFT then relaxed. One cell's values scatter about the glass's. Springs kept the hot anions from pairing. So fast a quench leaves more disorder than a real glass has, and the composition may really crystallise or unmix. VASP then calculated the cells in r²SCAN+rVV10 at one k-point, without spin. A cell counts as relaxed if no force is over 0.15 eV/Å. A learned potential proposes how the ions follow a strain or a field, and directions in which it slides are pinned. That can leave one cell's modulus a fifth too high. The moduli are Voigt's averages, an upper bound. Neighbours are counted within 1.32 times the cation's usual distance to its three nearest anions, and their means are over the cations. The mean bond length averages each kind of bond's median. The formation energy is from the elements' crystals and molecules, whose runs had their own cutoff and k-meshes, with no correction. The electrons' responses are plain r²SCAN's. The spectrum is of independent electrons on a finer mesh, with the empty bands raised by HSE06's shift. Tauc's line is fitted where α is 30,000 to 200,000 per cm, and no gap is given where it ends well below the cells' lowest transitions. The index is at 633 nm, from ε∞ in a finite field, with that spectrum's dispersion.", "check_against_measurements": {"summary": "Against measurements on dense films and bulk glasses of oxides and oxynitrides, this method's mean error, and its root-mean-square error in a change, were: density 1% low and 5% (45 cases); Young's modulus 18% low and 21% (29 cases); index 1% high and 3% (34 cases); dielectric constant κ 3% low and 37% (76 cases); Tauc gap 13% low and 23% (31 cases, and 1 with no value). Over amorphous materials of all sorts, they were 1% high and 2% for 50 bond lengths, and 1% high and 13% for 53 coordination numbers. No formation energy or thermal conductivity was compared.", "properties": {"density": {"bar": "met", "least_change_taken_as_resolved": "12%"}, "Young's modulus": {"bar": "missed, with an error in a change of 21% (23% among films), against a bar of 11% and 64% for predicting no change", "least_change_taken_as_resolved": "26%"}, "refractive index": {"bar": "missed, with an error in a change of 4.1% among films, against a bar of 3.5% and 19% for predicting no change", "least_change_taken_as_resolved": "7%"}, "dielectric constant κ": {"bar": "missed, with an error in a change of 37% (45% among films), against a bar of 15% and 90% for predicting no change", "least_change_taken_as_resolved": "57%"}, "Tauc gap": {"bar": "missed, with an error in a change of 23%, against a bar of 9% and 39% for predicting no change", "least_change_taken_as_resolved": "26%"}, "mean bond length": {"bar": "missed, with an error in a change of 2.7% among films, against a bar of 2% and 22% for predicting no change", "least_change_taken_as_resolved": "4%"}, "mean coordination number": {"bar": "missed, with an error in a change of 13% (15% among films), against a bar of 10% and 69% for predicting no change", "least_change_taken_as_resolved": "17%"}}}, "atoms_in_the_cell": {"Mg": 16, "O": 55, "Y": 26}, "density_g_per_cm3": 4.584, "youngs_modulus_gpa": 122.023, "mean_coordination": 5.5, "mean_bond_length_angstrom": 2.19, "formation_energy_ev_per_atom": -3.449, "static_dielectric_constant": 16.024, "refractive_index": 1.925, "tauc_gap_ev": 4.886, "bulk_modulus_gpa": 108.37, "shear_modulus_gpa": 46.491, "electronic_dielectric_constant": 3.602, "hse06_gap_between_levels_at_gamma_ev": 4.738, "failures": [], "structure_from_the_learned_potential": {"cubic_cell_side_angstrom": 10.928, "positions_angstrom": {"Mg": [[6.341, 0.826, 2.38], [8.211, 2.586, 3.216], [6.206, 8.789, 3.985], [8.229, 3.259, 8.205], [5.001, 9.455, 1.616], [6.085, 6.93, 0.621], [1.019, 8.701, 6.925], [3.03, 5.064, 10.435], [0.469, 1.96, 3.561], [3.199, 7.462, 1.915], [9.203, 0.2, 8.362], [3.212, 4.649, 2.687], [0.316, 10.018, 1.433], [9.446, 1.771, 0.749], [6.261, 8.629, 7.227], [9.314, 10.459, 3.682]], "O": [[10.083, 2.732, 2.47], [2.17, 2.654, 2.803], [7.592, 7.247, 7.764], [2.128, 1.198, 8.1], [5.134, 9.262, 5.7], [4.271, 0.348, 2.553], [8.14, 10.092, 9.631], [6.703, 8.17, 2.117], [0.43, 0.05, 3.94], [9.003, 1.646, 4.957], [9.526, 8.411, 3.861], [2.079, 4.087, 7.894], [2.046, 3.378, 10.813], [10.162, 3.604, 10.872], [4.074, 5.469, 4.261], [9.505, 10.828, 1.701], [6.189, 10.659, 0.654], [10.834, 10.358, 7.498], [9.821, 5.974, 4.99], [10.267, 6.39, 9.718], [7.226, 4.228, 6.75], [7.899, 9.72, 6.626], [4.8, 6.941, 7.35], [2.035, 8.851, 5.271], [10.414, 7.629, 7.264], [6.835, 6.963, 4.759], [4.542, 3.323, 2.015], [4.16, 3.356, 5.906], [4.137, 8.49, 3.272], [4.346, 8.04, 0.446], [0.608, 2.872, 5.368], [10.393, 1.108, 9.737], [1.405, 8.416, 2.218], [10.058, 3.975, 7.759], [6.233, 2.177, 4.146], [7.499, 2.175, 1.39], [5.186, 1.042, 7.317], [7.394, 4.195, 9.644], [2.451, 5.789, 1.259], [7.81, 1.428, 7.954], [2.387, 9.146, 8.269], [4.919, 5.575, 10.07], [7.814, 7.419, 10.635], [2.038, 6.538, 9.561], [1.837, 0.097, 0.662], [5.176, 9.52, 8.626], [10.18, 6.064, 1.713], [10.786, 9.044, 10.626], [7.968, 4.367, 3.923], [7.241, 10.517, 3.707], [2.857, 0.62, 5.253], [7.058, 5.372, 1.402], [4.783, 2.142, 10.077], [1.805, 6.452, 6.139], [1.39, 5.159, 3.599]], "Y": [[4.081, 2.021, 4.061], [7.144, 0.724, 5.806], [3.224, 1.772, 0.882], [0.526, 7.097, 4.074], [9.475, 3.893, 5.548], [9.125, 8.194, 9.044], [0.591, 5.858, 7.973], [6.077, 3.608, 0.476], [8.205, 6.406, 3.052], [3.866, 7.769, 9.232], [6.347, 5.624, 8.268], [8.808, 5.333, 10.895], [3.818, 2.617, 8.023], [3.79, 10.388, 6.972], [2.511, 10.073, 3.549], [6.238, 0.362, 9.354], [2.242, 4.414, 5.552], [6.058, 4.497, 4.918], [0.791, 0.831, 6.082], [0.703, 7.151, 0.328], [8.0, 9.474, 0.835], [0.523, 2.922, 9.233], [1.124, 10.554, 9.502], [8.709, 7.763, 5.857], [0.573, 4.151, 1.685], [3.857, 7.385, 5.36]]}}, "structure_relaxed_by_dft": {"cubic_cell_side_angstrom": 10.906, "positions_angstrom": {"Mg": [[6.318, 0.835, 2.368], [8.192, 2.56, 3.188], [6.197, 8.78, 3.984], [8.222, 3.258, 8.173], [4.997, 9.429, 1.62], [6.067, 6.919, 0.618], [1.026, 8.678, 6.956], [3.023, 5.051, 10.39], [0.49, 1.939, 3.537], [3.199, 7.424, 1.934], [9.188, 0.224, 8.37], [3.205, 4.619, 2.66], [0.315, 10.008, 1.505], [9.436, 1.767, 0.732], [6.24, 8.614, 7.213], [9.27, 10.479, 3.696]], "O": [[10.067, 2.734, 2.474], [2.18, 2.643, 2.777], [7.565, 7.228, 7.767], [2.108, 1.195, 8.095], [5.146, 9.271, 5.683], [4.263, 0.348, 2.557], [8.127, 10.089, 9.632], [6.673, 8.15, 2.122], [0.446, 0.019, 3.891], [8.997, 1.575, 4.925], [9.474, 8.399, 3.843], [2.096, 4.099, 7.866], [2.064, 3.351, 10.77], [10.158, 3.607, 10.841], [4.051, 5.46, 4.218], [9.484, 10.84, 1.714], [6.158, 10.646, 0.649], [10.804, 10.337, 7.516], [9.779, 5.946, 4.987], [10.245, 6.37, 9.696], [7.235, 4.215, 6.702], [7.877, 9.688, 6.608], [4.774, 6.929, 7.325], [2.156, 8.974, 5.411], [10.383, 7.622, 7.254], [6.787, 6.932, 4.763], [4.551, 3.309, 2.005], [4.177, 3.381, 5.898], [4.128, 8.466, 3.279], [4.318, 8.017, 0.46], [0.621, 2.843, 5.347], [10.361, 1.115, 9.746], [1.414, 8.384, 2.254], [10.051, 3.938, 7.717], [6.24, 2.165, 4.116], [7.489, 2.171, 1.353], [5.167, 1.029, 7.285], [7.389, 4.204, 9.608], [2.456, 5.761, 1.242], [7.79, 1.431, 7.922], [2.37, 9.129, 8.319], [4.918, 5.572, 10.041], [7.813, 7.415, 10.647], [2.024, 6.518, 9.526], [1.838, 0.09, 0.695], [5.158, 9.494, 8.613], [10.169, 6.066, 1.731], [10.747, 9.034, 10.652], [7.958, 4.347, 3.887], [7.213, 10.494, 3.671], [2.853, 0.683, 5.241], [7.023, 5.361, 1.401], [4.78, 2.133, 10.044], [1.762, 6.474, 6.064], [1.372, 5.121, 3.58]], "Y": [[4.085, 2.036, 4.047], [7.098, 0.706, 5.801], [3.246, 1.752, 0.876], [0.483, 7.035, 4.027], [9.455, 3.85, 5.5], [9.099, 8.189, 9.04], [0.573, 5.842, 7.944], [6.067, 3.604, 0.452], [8.171, 6.409, 3.037], [3.864, 7.755, 9.226], [6.323, 5.597, 8.222], [8.789, 5.322, 10.885], [3.814, 2.605, 7.991], [3.745, 10.346, 6.956], [2.537, 10.064, 3.57], [6.224, 0.361, 9.334], [2.238, 4.412, 5.532], [6.049, 4.499, 4.874], [0.774, 0.797, 6.056], [0.707, 7.144, 0.324], [7.988, 9.473, 0.865], [0.537, 2.909, 9.198], [1.11, 10.54, 9.522], [8.68, 7.731, 5.855], [0.58, 4.135, 1.663], [3.865, 7.38, 5.343]]}}, "run_times": ["melt and quench on the learned potential PET-MAD-S 1.6 (with VASP's single points, to correct its pressure), 6 runs (97 atoms): 4,344 to 6,273 s each on 4 vCPUs (AMD EPYC).", "r²SCAN+rVV10 relaxation in VASP, 6 runs (97 atoms): 397 to 1,404 s each on 16 vCPUs (AMD EPYC, Intel Xeon).", "r²SCAN response to a field in VASP, 4 runs (97 atoms): 1,897 to 2,351 s each on 16 vCPUs (AMD EPYC).", "r²SCAN+rVV10 force constants in VASP, 4 runs (97 atoms): 559 to 736 s each on 16 vCPUs (AMD EPYC).", "r²SCAN+rVV10 elastic constants in VASP, 6 runs (97 atoms): 929 to 1,913 s each on 16 vCPUs (AMD EPYC).", "HSE06 levels in VASP, 4 runs (97 atoms): 288 to 474 s each on 16 vCPUs (AMD EPYC).", "r²SCAN optical spectrum in VASP, 4 runs (97 atoms): 570 to 1,049 s each on 16 vCPUs (AMD EPYC)."]}